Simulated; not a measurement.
{"formula": "In7Te10", "space_group": "R32", "property": "Bader charges", "method": {"name": "r²SCAN+rVV10, with Bader's analysis of the density", "program": "our DFT code", "known_error": "In our tests on over 100 crystals, our DFT code's and VASP's mean charges of an element differed by 0.01 e in the median, and by about 0.3 e at most, in perchlorates, where our DFT code's match a calculation with all the electrons."}, "notes": ["Sites are numbered by element in the order of the structure's list, and are given only where an element's atoms differ by 0.05 e or more.", "A Bader charge is not an oxidation state: in a salt it's usually smaller, and in an alloy it also counts how the atoms share the space.", "Our own script averages the atoms' charges, and gives any maximum of the density on a bond between two like atoms of a non-metal or metalloid to those atoms.", "The values leave out spin–orbit coupling.", "The remaining notes are on the crystal's structure and ground state.", "The gap in r²SCAN+rVV10 is typically 20 to 30% too narrow, by our tests.", "With spin–orbit coupling a gap in r²SCAN+rVV10 is usually too narrow, so it needn't be nearer the real one than the gap without."], "caution": "The crystal's structure or ground state is in some doubt; see the notes after the results.", "values": {"mean_charges_e": {"In": 0.77, "Te": -0.54}, "charges_of_unlike_sites_e": {"In1": 0.57, "In2": 0.8, "In3": 0.81, "Te1": -0.54, "Te2": -0.54, "Te3": -0.5, "Te4": -0.56, "Te5": -0.55}, "mean_basin_volumes_Å3": {"In": 24.0, "Te": 44.7}}, "structure": {"cell": {"a": 14.998, "c": 19.016}, "sites": [["In", "6c", 0, 0, 0.073], ["In", "18f", -0.001, 0.5789, 0.2512], ["In", "18f", 0.0833, 0.8884, 0.2699], ["Te", "6c", 0, 0, 0.3362], ["Te", "9d", 0.402, 0, 0], ["Te", "9e", 0.8366, 0, 0.5], ["Te", "18f", 0.0297, 0.5642, 0.398], ["Te", "18f", 0.0444, 0.1933, 0.1299]], "relaxed_in": "r²SCAN+rVV10", "starting_structure": "a measured one from the Crystallography Open Database"}, "ground_state": {"method": "r²SCAN+rVV10", "program": "our DFT code", "energy_above_hull_meV_per_atom": 0, "magnetic_order": "none"}, "notes_on_the_results": {"notes": ["The remaining notes are on the crystal's structure and ground state.", "The ground state's band edges weren't searched for again with spin–orbit coupling, so its gap with that may be too wide."]}, "run_times": {"this_property": ["Our DFT code, r²SCAN+rVV10 single point with Bader charges (34 atoms, 32 k-points): 47 s on 16 vCPUs (AMD EPYC)."]}}